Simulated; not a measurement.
{"formula": "MoPd3", "space_group": "I4/mmm", "property": "relaxed structure and formation energy", "method": {"name": "r²SCAN", "program": "dft", "known_error": "On alloys and other crystals with few anions or none in our tests, it missed measured formation enthalpies by 0.05 eV per atom and volumes by 1.5% on average. Its competing phases and elements may have used any of our builds. Put on one zero, their energies agreed within 0.13 meV per atom in nine of ten, but about one magnetic run in fifty ended in another state."}, "notes": ["A learned potential took the relaxation's first steps, and DFT finished it. No distortion of lower symmetry was looked for, except any that an order of spins or orbitals brings, so the crystal may be unstable against one.", "The hull is built from a list of measured and predicted phases of these elements, in the same method. Most of those were relaxed by a learned potential and then loosely by DFT, which in a few left the potential's cell as it was.", "In our tests the cohesive energies of 22 transition metals missed by 0.4 eV per atom on average, and a compound carries its elements' errors in proportion.", "The states at the Fermi level are averaged over about 0.1 eV.", "A label such as Pd1 counts that element's sites, in the structure's order.", "The formation energy is relative to bcc Mo and fcc Pd (ferromagnetic in r²SCAN, unlike the real metal; the moments lower that metal by about 10 meV per Pd atom)."], "caution": "Some of these results are doubtful; see the notes after them.", "values": {"formation_energy_eV_per_atom": -0.029, "energy_above_hull_meV_per_atom": 55, "cohesive_energy_eV_per_atom": 4.51, "band_gap_eV": 0.0, "states_at_fermi_level_per_eV_per_atom": 0.67, "unenhanced_sommerfeld_coefficient_mJ_per_K2_per_mol_of_atoms": 1.57, "density_g_per_cm3": 11.64, "volume_Å3_per_atom": 14.81, "magnetic_order": "ferromagnetic", "kind_of_order_is_decided_in_this_method": true, "net_moment_μB_per_formula_unit": 0.61, "dimensions_of_bonding": 3, "is_polar": false, "nearest_neighbours_Å": {"Mo–Pd": 2.73, "Pd–Pd": 2.73}, "neighbours": {"Mo": "12 Pd (4 at 2.73 and 8 at 2.77 Å) [cuboctahedron]", "Pd1": "4 Mo at 2.73 Å and 8 Pd at 2.77 Å [cuboctahedron]", "Pd2": "8 Pd (4 at 2.73 and 4 at 2.77 Å) and 4 Mo at 2.77 Å [cuboctahedron]"}, "shortest_distances_of_other_pairs_Å": {"Mo–Mo": 3.86}, "lowest_mixture_of_other_formulas": [{"formula": "MoPd2", "space_group": "Immm", "share_of_atoms": 0.625, "formation_energy_eV_per_atom": -0.079, "structure_is_from": "the Materials Project"}, {"formula": "MoPd8", "space_group": "I4/mmm", "share_of_atoms": 0.375, "formation_energy_eV_per_atom": -0.092, "structure_is_from": "Alexandria"}], "energy_above_that_mixture_meV_per_atom": 55}, "structure": {"cell": {"a": 3.856, "c": 7.969}, "sites": [["Mo", "2a", 0, 0, 0], ["Pd", "2b", 0, 0, 0.5], ["Pd", "4d", 0, 0.5, 0.25]], "relaxed_in": "r²SCAN", "before_relaxation": {"source": "a calculated one from the Alexandria database", "space_group": "I4/mmm", "cell": {"a": 3.885, "c": 8.054}, "sites": [["Mo", "2a", 0, 0, 0], ["Pd", "2b", 0, 0, 0.5], ["Pd", "4d", 0, 0.5, 0.25]]}}, "notes_on_the_results": {"notes": ["Another structure of this formula, one built by analogy with a form of MoNi₃, in space group Pmmn, lies 15 meV per atom below the crystal. That structure has a formation energy of −0.044 eV per atom and 14.8 Å³ per atom, and is listed with 8 atoms in its primitive cell. On its own mesh of k-points, that structure's gap is zero in r²SCAN.", "The relaxed crystal is itself among the listed phases, one built by analogy with a form of WPd₃.", "DFT often gives a metal weak moments that the real one lacks, so this one's may not be real."]}, "run_times": {"relaxation_and_ground_state": ["The learned potential PET-MAD, first guess at the structure, which DFT may not use (4 atoms): 11 s on 4 vCPUs (AMD EPYC).", "r²SCAN single point, 7 runs: from 4 s (4 atoms, 600 k-points, light settings) to 2.0 min (8 atoms, 300 k-points, spin-polarised, light settings) on 4 vCPUs (Intel Xeon), summing to 3.0 min.", "r²SCAN single point, 2 runs (8 atoms, 1,728 k-points, spin-polarised): 27 to 38 s each on 16 vCPUs (Intel Xeon).", "r²SCAN relaxation, 3 runs (4 atoms, 600 k-points): from 11 s (5 steps) to 29 s (spin-polarised, 5 steps) on 4 vCPUs (Intel Xeon), summing to 62 s.", "r²SCAN relaxation, 4 runs (4 atoms, 3,456 k-points): from 5 s (5 steps) to 24 s (spin-polarised, 6 steps) on 16 vCPUs, summing to 51 s.", "r²SCAN single point, 2 runs (8 atoms, 300 k-points, spin-polarised, light settings): 1.8 to 2.1 min each on 4 vCPUs (Intel Xeon).", "r²SCAN single point with band energies (4 atoms, 3,456 k-points, bands at 301 k-points, spin-polarised): 7 s on 16 vCPUs (AMD EPYC).", "Together these used 65 vCPU-minutes."]}}